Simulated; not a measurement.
{"formula": "Ga3AsTeSe2", "space_group": "Cm", "property": "band gap", "method": {"name": "HSE06, without phonons or spin–orbit coupling, but for the values that name the coupling", "program": "dft"}, "notes": ["The change that spin–orbit coupling makes to the gap is from HSE06 made self-consistent with it.", "In our tests on 16 gaps under 4 eV, HSE06 with the coupling was 0.2 eV narrower than measured on average, and it can be 1 eV narrower in an ionic crystal."], "structure": {"cell": {"a": 13.237, "b": 3.976, "c": 6.844, "beta": 98.49}, "sites": [["Ga", "2a", 0, 0, 0], ["Ga", "2a", 0.2351, 0, 0.7787], ["Ga", "2a", 0.4878, 0, 0.5057], ["As", "2a", 0.4241, 0, 0.8233], ["Te", "2a", 0.6863, 0, 0.53], ["Se", "2a", 0.1786, 0, 0.0853], ["Se", "2a", 0.9208, 0, 0.3093]], "relaxed_in": "r²SCAN+rVV10", "starting_structure": "a calculated one, made by putting other elements into a structure from the Materials Project or the Crystallography Open Database and relaxing it with the learned potential PET-OMat"}, "values": {"band_gap_eV": 0.92, "gap_type": "direct", "valence_top_at": "Γ", "conduction_bottom_at": "Γ", "least_direct_gap_eV": 0.92, "band_gap_with_spin_orbit_eV": 0.84, "least_direct_gap_with_spin_orbit_eV": 0.84}, "ground_state": {"method": "r²SCAN+rVV10", "program": "dft", "energy_above_hull_meV_per_atom": 27, "band_gap_eV": 0.45, "band_gap_with_spin_orbit_eV": 0.4, "magnetic_order": "none"}, "notes_on_the_results": {"notes": ["The coupling changes the ground state's gap, and its direct gaps on average, by so little that the bands are taken not to be inverted by it."], "on_the_method": {"known_error": "In our tests on 27 semiconductors to which it gave under 1 eV, HSE06 missed the measured gap by 0.2 eV on average."}}, "run_times": {"this_property": ["HSE06 single point with band energies, 2 runs (7 atoms): 27 s (80 k-points, bands at 1 k-point) and 30 s (64 k-points, bands at 2 k-points) on 16 vCPUs (AMD EPYC).", "HSE06+SOC single point (7 atoms, 64 k-points): 2.0 min on 16 vCPUs (AMD EPYC).", "Together these used 48 vCPU-minutes."]}}